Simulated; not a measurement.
{"material": "Im-3m Nb(100) on Cmcm CrB(010)", "family": "joints between two conductors", "design": {"substrate": "CrB", "film": "Nb", "fit": 1}, "method": "One abrupt interface between two stoichiometric slabs in vacuum, at 0 K, with the film strained to the substrate. Indices are on the axes of each space group's standard setting. Each crystal was relaxed beforehand in r²SCAN+rVV10 in VASP. The learned potential PET-MAD ranked its faces and endings, and with D3 chose the arrangement, and but for magnetic metals and some other magnets set the film's thinning and inner displacements and each slab's far face, which DFT holds as they are. r²SCAN+rVV10 in our DFT code (PAW, 480 eV, dipole correction) relaxed up to 6 Å on each side of the interface, and the same atoms of each slab alone, for up to three pairs of endings. The values are those of the pair with the highest work of separation less the cost of its two cuts, which is the potential's less what the bare slabs gain in DFT.", "check_against_measurements": {"summary": "The works were compared with published values for 30 pairs. The 6 pairs of solid elements, whose values rest on estimated surface energies, were 0.27 J/m² off (root mean square), but the 24 of a metal on a carbide, nitride or boride, mostly measured as liquid drops and then raised by 28% (the median by which the solid metals' calculated surface energies exceed their liquids' measured surface tensions), were 1.3 J/m² too high on average, and their differences hardly beat predicting none (1.15 against 1.26 J/m²). The work functions of 41 faces, nearly all of elements, were 0.31 eV off, and 0.11 eV too low on average. Works between other compounds, and the distance, are unchecked. About a fifth of the library was added after this comparison: most of its magnets, ordered alloys and semimetals, every crystal of over 24 atoms, and those with Pr, Nd or a noble gas.", "properties": {"work of separation": {"bar": "missed, with an error in a change of 1.18 J/m², against a bar of 0.45 and 1.44 for predicting no change", "least_change_taken_as_resolved": "1.45 J/m²"}, "contact potential": {"bar": "missed, with an error in a change of 0.41 eV, against a bar of 0.30 and 0.82 for predicting no change", "least_change_taken_as_resolved": "0.45 eV"}}}, "warnings": ["Nothing tests how far the two crystals would react in time, or whether this interface could be grown. Other faces, endings or oxygen contents can give very different values."], "substrate": {"formula": "CrB", "space_group": "Cmcm", "lattice_lengths_A": [2.905, 7.79, 2.899], "face": "(010)", "cells_in_the_ending": 1, "outer_planes_before_relaxing": "Cr, B at 0.6 Å, B at 1.6 Å, Cr at 2.3 Å", "on_the_relaxed_bare_face": "each element's outermost atom lies at a depth of 0.0 Å for Cr and 0.4 Å for B", "bare_work_function_eV": 4.26}, "film": {"formula": "Nb", "space_group": "Im-3m", "lattice_lengths_A": [3.294, 3.294, 3.294], "face": "(100)", "cells_in_the_ending": 1, "outer_planes_before_relaxing": "Nb, Nb at 1.6 Å", "note": "The lattice lengths are the unstrained crystal's, and the bare levels the strained film's.", "bare_work_function_eV": 3.76}, "fit": "4 cells of Nb(100) on 5 of CrB(010), with [010] along [10-2], in 42.1 Å² and 88 atoms; the film is strained by −1.4% and −1.6% in the plane and +2.0% along its normal", "values": {"work_of_separation_J_per_m2": 5.16, "shortest_distance_across_A": 2.42, "contact_potential_eV": -0.5}, "standard_errors": {}, "definitions": {"work_of_separation_J_per_m2": "The energy to part the interface into two relaxed slabs, with the film still strained.", "shortest_distance_across_A": "The shortest distance between an atom of the substrate and one of the film.", "contact_potential_eV": "The film's work function less the substrate's, on the bare faces that join."}, "search": ["the learned potential PET-MAD, with D3's dispersion, relaxed 32 placings of 2 pairs of endings, and has a work of separation of 5.64 J/m² for this one", "CrB ends, before relaxing and in one cell of its face, in Cr, B at 0.6 Å, B at 1.6 Å, Cr at 2.3 Å"], "other_endings": ["in the same DFT with CrB ending in B, Cr at 0.6 Å, Cr at 2.3 Å, B at 2.9 Å, which ranks 0.19 J/m² behind: contact potential −1.25 eV and work of separation 4.81 J/m², with a bare work function of 5.01 eV for CrB and Nb–B nearest across (its joined cell's furthest atom, of B, moved 0.60 Å)"], "bonding": "shortest distance across 2.42 Å (Nb–Cr, the film's atom first); contacts within 1.17 times their covalent radii and 0.7 Å of both atoms' shortest: Nb–Cr 30.9 per nm² at 2.42–3.52 Å, Nb–B 9.5 per nm² at 2.51–2.52 Å", "structure": {"cell_A": [[-5.797, 2.905, 0.0], [-2.899, -5.809, 0.0], [0.0, 0.0, 35.84]], "symbols": "Cr B B Cr Cr B B Cr Cr B B Cr Cr B B Cr Cr B B Cr Cr B B Cr Cr B B Cr Cr B B Cr Cr B B Cr Cr B B Cr Cr B B Cr Cr B B Cr Cr B B Cr Cr B B Cr Cr B B Cr Nb Nb Nb Nb Nb Nb Nb Nb Nb Nb Nb Nb Nb Nb Nb Nb Nb Nb Nb Nb Nb Nb Nb Nb Nb Nb Nb Nb", "substrate_atoms": 60, "positions_from_the_learned_potential_A": [[-3.62, -0.0, 7.04], [-5.07, -1.45, 7.47], [-3.62, -1.45, 8.55], [-5.07, -2.9, 9.2], [-3.62, -1.45, 10.8], [-5.07, -2.9, 11.43], [-3.62, -2.9, 12.44], [-5.07, -1.45, 13.06], [-3.61, 0.0, 14.67], [-5.07, -1.44, 15.3], [-3.62, -1.44, 16.32], [-5.04, -2.91, 16.9], [-6.52, -2.91, 7.04], [-5.07, 1.45, 7.47], [-3.62, 1.45, 8.55], [-5.07, 0.0, 9.2], [-3.62, 1.45, 10.8], [-5.07, -0.0, 11.43], [-3.62, 0.0, 12.44], [-5.07, 1.45, 13.06], [-6.51, -2.91, 14.67], [-5.07, 1.45, 15.29], [-3.62, 1.44, 16.32], [-5.07, 0.03, 16.9], [-0.73, -0.0, 7.04], [-2.17, -1.45, 7.47], [-6.52, 1.45, 8.55], [-2.17, -2.9, 9.2], [-6.52, 1.45, 10.8], [-2.17, -2.9, 11.43], [-6.52, -0.0, 12.44], [-2.17, -1.45, 13.06], [-0.73, -0.0, 14.67], [-2.18, -1.43, 15.32], [-0.73, -1.44, 16.32], [-2.2, -2.9, 16.9], [-3.62, -2.91, 7.04], [-5.07, -4.36, 7.47], [-3.62, -4.36, 8.55], [-2.17, 0.0, 9.2], [-3.62, -4.36, 10.8], [-2.17, -0.0, 11.43], [-0.72, 0.0, 12.44], [-5.07, -4.36, 13.06], [-3.62, -2.9, 14.67], [-5.07, -4.37, 15.32], [-3.62, -4.37, 16.32], [-2.17, 0.0, 17.02], [-6.52, -0.0, 7.04], [-7.97, -1.45, 7.47], [-6.52, -1.45, 8.55], [-7.97, -2.9, 9.2], [-6.52, -1.45, 10.8], [-7.97, -2.9, 11.43], [-6.52, -2.9, 12.44], [-7.97, -1.45, 13.06], [-6.53, 0.01, 14.67], [-7.97, -1.46, 15.3], [-6.52, -1.45, 16.3], [-7.97, -2.93, 16.9], [-5.8, -3.63, 28.8], [-5.07, 1.45, 27.29], [-4.34, -0.72, 25.61], [-5.07, 1.46, 23.92], [-4.33, -0.77, 22.28], [-5.07, 1.45, 20.69], [-4.09, -1.23, 18.76], [-2.9, -5.09, 28.8], [-2.17, 0.0, 27.29], [-1.44, -2.17, 25.61], [-2.17, 0.01, 23.92], [-1.4, -2.17, 22.28], [-2.17, 0.0, 20.52], [-6.74, 0.98, 18.75], [-4.35, -0.73, 28.8], [-6.52, -1.45, 27.29], [-5.79, -3.63, 25.61], [-6.52, -1.45, 23.92], [-5.84, -3.64, 22.28], [-6.52, -1.45, 20.56], [-6.3, -3.89, 18.76], [-1.45, -2.18, 28.8], [-3.62, -2.9, 27.29], [-2.89, -5.08, 25.61], [-3.62, -2.9, 23.92], [-2.91, -5.04, 22.28], [-3.63, -2.91, 20.69], [-3.16, -4.58, 18.76]], "relaxed_positions_A": [[-3.62, -0.0, 7.04], [-5.07, -1.45, 7.47], [-3.62, -1.45, 8.55], [-5.07, -2.9, 9.2], [-3.62, -1.45, 10.8], [-5.07, -2.9, 11.43], [-3.62, -2.9, 12.44], [-5.07, -1.45, 13.07], [-3.61, 0.0, 14.7], [-5.08, -1.44, 15.32], [-3.62, -1.44, 16.37], [-5.05, -2.9, 16.93], [-6.52, -2.91, 7.04], [-5.07, 1.45, 7.47], [-3.62, 1.45, 8.55], [-5.07, 0.0, 9.2], [-3.62, 1.45, 10.8], [-5.07, 0.0, 11.43], [-3.62, 0.0, 12.44], [-5.07, 1.45, 13.07], [-6.51, -2.91, 14.68], [-5.07, 1.45, 15.32], [-3.62, 1.44, 16.36], [-5.07, 0.03, 16.92], [-0.73, -0.0, 7.04], [-2.17, -1.45, 7.47], [-6.52, 1.45, 8.55], [-2.17, -2.9, 9.2], [-6.52, 1.45, 10.8], [-2.17, -2.9, 11.43], [-6.52, 0.0, 12.44], [-2.17, -1.45, 13.07], [-0.74, -0.0, 14.7], [-2.18, -1.44, 15.35], [-0.73, -1.44, 16.36], [-2.2, -2.91, 16.93], [-3.62, -2.91, 7.04], [-5.07, -4.36, 7.47], [-3.62, -4.36, 8.55], [-2.17, 0.0, 9.2], [-3.62, -4.36, 10.8], [-2.17, 0.0, 11.43], [-0.72, 0.0, 12.44], [-5.07, -4.36, 13.07], [-3.62, -2.9, 14.69], [-5.07, -4.37, 15.35], [-3.63, -4.37, 16.37], [-2.17, 0.0, 17.04], [-6.52, -0.0, 7.04], [-7.97, -1.45, 7.47], [-6.52, -1.45, 8.55], [-7.97, -2.9, 9.2], [-6.52, -1.45, 10.8], [-7.97, -2.9, 11.43], [-6.52, -2.9, 12.44], [-7.97, -1.45, 13.07], [-6.54, 0.0, 14.68], [-7.97, -1.47, 15.32], [-6.52, -1.45, 16.34], [-7.97, -2.93, 16.92], [-5.8, -3.64, 28.81], [-5.07, 1.45, 27.29], [-4.35, -0.72, 25.62], [-5.07, 1.46, 23.93], [-4.34, -0.77, 22.28], [-5.07, 1.45, 20.68], [-4.13, -1.2, 18.81], [-2.9, -5.09, 28.81], [-2.17, -0.0, 27.29], [-1.45, -2.18, 25.62], [-2.17, 0.0, 23.93], [-1.4, -2.17, 22.28], [-2.17, 0.0, 20.56], [-6.81, 0.94, 18.82], [-4.35, -0.73, 28.81], [-6.52, -1.45, 27.29], [-5.79, -3.63, 25.62], [-6.52, -1.45, 23.93], [-5.84, -3.64, 22.28], [-6.52, -1.45, 20.58], [-6.23, -3.84, 18.82], [-1.45, -2.18, 28.81], [-3.62, -2.91, 27.29], [-2.9, -5.08, 25.62], [-3.62, -2.9, 23.93], [-2.9, -5.04, 22.28], [-3.62, -2.9, 20.71], [-3.11, -4.61, 18.81]], "largest_force_eV_per_A": 0.018}, "run_times": ["structure search with the learned potential PET-MAD and D3 (88 atoms): 141 s on 16 vCPUs (AMD EPYC).", "r²SCAN+rVV10 relaxation of a slab in our DFT code, 4 runs (60 to 88 atoms): 98 to 376 s each on 16 vCPUs (Intel Xeon).", "r²SCAN+rVV10 single point of a slab in our DFT code, 5 runs (28 to 88 atoms): 51 to 244 s each on 16 vCPUs (Intel Xeon).", "r²SCAN+rVV10 relaxation of a slab in our DFT code (28 atoms): 320 s on 16 vCPUs (Intel Xeon)."]}